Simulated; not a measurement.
{"formula": "Al2SbAs", "space_group": "P-4m2", "property": "a dopant's or impurity's charge states, levels and formation energy", "of": {"defect": "Si on As's site"}, "series": ["Guests on As's site in Al2SbAs (P-4m2)", "Si on As's site in different crystals"], "results": {"r²SCAN+rVV10": {"method": {"name": "r²SCAN+rVV10 supercell at one k-point, searched from several starting structures in PBEsol, corrected for its size, and set against HSE06's band edges, with the energies of the states that are stable or nearly so from a larger supercell of 96 atoms at four k-points", "program": "VASP 6.6.1 for the supercells and the alignment of the band edges, and our DFT code for the host's permittivities, gap in HSE06 and competing phases, with our own scripts for the search, the relaxations and the size correction", "known_error": "As it's run here, 23 levels of single acceptors were 0.20 eV from measured ones on average, or 48% of their mean depth, and mostly too deep. It gave no value for 1 more, which may be the harder ones. The tests of the method as it's run here weren't blind: the calculation, and our rules for which values count, were refined after results on those cases had been seen, though nothing was fitted to them. With earlier builds and no larger supercell, a blind test missed our pass mark on 15 acceptors, whose depths were 0.20 eV from measured ones on average (75% of the mean depth), and mostly too large. Formation energies were checked only for 8 interstitial 3d metals in Si, and were 0.43 eV (16%) from measured ones on average, and mostly too low.", "formation_energies": "They are VASP's, all raised by 0.01 eV, which is our DFT code's difference from it on single points at a charge of −1, each with its own elements. That is because VASP's PAW files here are lighter."}, "values": {"host_band_gap_in_HSE06_eV": 1.33, "stable_charges": [0, -1], "transition_levels": [{"charges": "0/-1", "above_valence_band_eV": 0.11, "below_conduction_band_eV": 1.22, "kind": "probably a shallow acceptor"}], "formation_energy_with_fermi_level_at_valence_band_top_eV": {"0": 1.14, "-1": 1.25}, "formation_energy_with_fermi_level_in_mid_gap_eV": 0.58, "growth_for_these_energies": {"favours_the_defect": "most", "chemical_potentials_from_elements_at_0_K_eV": {"Si": 0.0, "As": -1.22}, "in_equilibrium_with": ["the phases into which the crystal would decompose, in its place", "elemental Al", "elemental Si", "solid AlAs from the Materials Project"]}, "unpaired_electrons": {"0": 1, "-1": 0}}, "bader_charges": {"method": "Bader's partition of r²SCAN+rVV10's density in our DFT code, on VASP's structures and spins, in units of e. They are usually much smaller than formal charges.", "by_the_cell's_charge": {"0": {"guest": -2.25, "atom_that_it_replaces": -2.06, "nearest_neighbours": [{"element": "Al", "count": 4, "mean_charge": 1.92, "in_the_perfect_crystal": 1.99}]}, "−1": {"guest": -2.34, "atom_that_it_replaces": -2.06, "nearest_neighbours": [{"element": "Al", "count": 4, "mean_charge": 1.93, "in_the_perfect_crystal": 1.99}]}}}, "second_code": {"method": "Our DFT code repeated the stable states in r²SCAN+rVV10 as single points on VASP's structures and spins, with its own PAW files and its own energies of the elements. It then searched each for a lower electronic state, with the spin free and the atoms held. The structures, the band edges, any change in a larger supercell and any hydrogen-like estimate are taken from the first calculation, so those aren't checked.", "levels_above_valence_band": {"(0/−1)": {"VASP_eV": 0.11, "dft_eV": 0.1, "difference_as_percent_of_the_gap": -0.2}}, "formation_energy_from_the_elements_in_mid_gap": {"VASP_eV": 1.79, "dft_eV": 1.8, "difference_as_percent": 0.6}, "search_by_charge": {"0": "It found no state more than 0.05 eV lower.", "−1": "It found no state more than 0.05 eV lower."}}}, "HSE06": {"method": {"name": "HSE06 supercell at one k-point, with the atoms relaxed from where r²SCAN+rVV10 left them after a search in PBEsol, and corrected for its size, with r²SCAN+rVV10's changes of energy in a larger supercell of 96 atoms at four k-points", "program": "Our DFT code, after the semilocal runs in VASP 6.6.1, with our own scripts for the search, the relaxations and the size correction", "known_error": "As it's run here, 22 levels of single acceptors were 0.12 eV from measured ones on average, or 29% of their mean depth. It gave no value for 2 more, which may be the harder ones. The tests of the method as it's run here weren't blind: the calculation, and our rules for which values count, were refined after results on those cases had been seen, though nothing was fitted to them."}, "values": {"host_band_gap_eV": 1.34, "stable_charges": [0, -1], "transition_levels": [{"charges": "0/-1", "above_valence_band_eV": 0.19, "below_conduction_band_eV": 1.15, "doubt": "Its hole may be widely spread, which in so small a cell makes it too deep"}]}}, "DD-RSH-CAM": {"method": {"name": "DD-RSH-CAM supercell at one k-point, with the atoms relaxed from where r²SCAN+rVV10 left them after a search in PBEsol, and corrected for its size, with r²SCAN+rVV10's changes of energy in a larger supercell of 96 atoms at four k-points", "program": "Our DFT code, after the semilocal runs in VASP 6.6.1, with our own scripts for the search, the relaxations and the size correction", "known_error": "As it's run here, 20 levels of single acceptors were 0.53 eV from measured ones on average, or 122% of their mean depth, and mostly too deep. We count that as a miss. It gave no value for 4 more, which may be the harder ones. The tests of the method as it's run here weren't blind: the calculation, and our rules for which values count, were refined after results on those cases had been seen, though nothing was fitted to them."}, "values": {"host_band_gap_eV": 1.42, "stable_charges": [0, -1], "transition_levels": [{"charges": "0/-1", "above_valence_band_eV": 0.26, "below_conduction_band_eV": 1.16, "doubt": "Its hole may be widely spread, which in so small a cell makes it too deep"}]}}}, "formation_energy_from_the_elements_in_mid_gap": {"about": "The guest comes from its element at 0 K, and any atom that it replaces returns to its own, so no compound limits their chemical potentials. The Fermi level is in the middle of HSE06's gap, and each method has its own lowest charge there. The elements have r²SCAN's structures and magnetic orders in each method, but for weak moments and moves worth under 0.05 eV, and any change that r²SCAN found in a larger supercell is added in each. Unless it's noted otherwise, the r²SCAN and rev-vdW-DF2 values are VASP's, shifted by our DFT code's difference from it on single points in r²SCAN. The HSE06 value comes from the same code and supercells as its levels, with no dispersion forces. The rev-vdW-DF2 value comes from single points in VASP on r²SCAN's structures and spins, at each charge within 0.5 eV of the lowest in r²SCAN. HSE06's and rev-vdW-DF2's formation energies haven't been checked against measurements.", "r²SCAN+rVV10": {"program": "VASP, shifted towards our DFT code", "charge": -1, "energy_eV": 1.8}, "HSE06": {"program": "our DFT code", "charge": -1, "energy_eV": 1.73, "by_charge_with_fermi_level_at_valence_band_top_eV": {"0": 2.21}}, "rev-vdW-DF2": {"program": "VASP, shifted towards our DFT code", "charge": -1, "energy_eV": 1.54}}, "explaining_quantities": {"about": "These are for the first supercell, and the charges that came out stable, except those whose energy is only an estimate. Each functional relaxes from the last one's structure, and stops once it's predicted to gain under 8 meV more (16 in r²SCAN, after its first step), so distances may be a few hundredths of an Å off its own minimum, or still the last one's. One k-point can split bonds that should be equal, by as much as 6% for a soft centre in a narrow gap, and so a splitting of that size doesn't show a real distortion. A guest's move off its site may be false too. Orbitals are Kohn–Sham ones at the supercell's one k-point, which misses the band edges, and count from that functional's own valence-band top with no correction for the cell's charge, so they aren't transition levels. The nearest atoms needn't all be bonded.", "host_band_edges_on_r²SCAN+rVV10's_structure_with_the_mean_potentials_aligned": {"r²SCAN+rVV10": {"valence_band_top_eV": 0.0, "conduction_band_bottom_eV": 1.02}, "HSE06": {"valence_band_top_eV": -0.25, "conduction_band_bottom_eV": 1.08}}, "host_static_permittivity_in_r²SCAN_principal_values": [11.1, 11.1, 11.2], "r²SCAN+rVV10": {"moments_and_shares": "within VASP's atomic spheres", "nearest_atoms_of_the_replaced_atom_Å": {"Al": [2.49, 2.49, 2.49, 2.5]}, "by_charge": {"0": {"no_atom_moved_in_this_functional": true, "nearest_atoms_Å": {"Al": [2.43, 2.43, 2.45, 2.45]}, "guest_off_its_site_Å": 0.01, "largest_move_of_a_host_atom_Å": 0.07, "the_cell's_moment_μB": 1, "moment_on_the_guest_μB": 0.03, "highest_filled_orbital": {"eV": -0.25, "percent_on_the_guest": 4}, "lowest_empty_orbital": {"eV": -0.11, "percent_on_the_guest": 6}}, "-1": {"no_atom_moved_in_this_functional": true, "nearest_atoms_Å": {"Al": [2.43, 2.43, 2.44, 2.44]}, "guest_off_its_site_Å": 0.0, "largest_move_of_a_host_atom_Å": 0.06, "the_cell's_moment_μB": 0, "highest_filled_orbital": {"eV": -0.18, "percent_on_the_guest": 6}, "lowest_empty_orbital": {"eV": 1.53, "percent_on_the_guest": 1}}}}, "HSE06": {"moments_and_shares": "Hirshfeld's and Voronoi's, in our DFT code", "nearest_atoms_of_the_replaced_atom_Å": {"Al": [2.5, 2.5, 2.5, 2.5]}, "by_charge": {"0": {"nearest_atoms_Å": {"Al": [2.43, 2.44, 2.46, 2.47]}, "guest_off_its_site_Å": 0.02, "largest_move_of_a_host_atom_Å": 0.08, "the_cell's_moment_μB": 1, "moment_on_the_guest_μB": 0.08, "highest_filled_orbital": {"eV": -0.29, "percent_on_the_guest": 5}, "lowest_empty_orbital": {"eV": 0.1, "percent_on_the_guest": 7}}, "-1": {"no_atom_moved_in_this_functional": true, "nearest_atoms_Å": {"Al": [2.44, 2.44, 2.44, 2.44]}, "guest_off_its_site_Å": 0.0, "largest_move_of_a_host_atom_Å": 0.06, "the_cell's_moment_μB": 0, "highest_filled_orbital": {"eV": -0.22, "percent_on_the_guest": 7}, "lowest_empty_orbital": {"eV": 1.88, "percent_on_the_guest": 2}}}}, "DD-RSH-CAM": {"moments_and_shares": "Hirshfeld's and Voronoi's, in our DFT code", "nearest_atoms_of_the_replaced_atom_Å": {"Al": [2.5, 2.5, 2.5, 2.5]}, "by_charge": {"0": {"nearest_atoms_Å": {"Al": [2.43, 2.44, 2.46, 2.47]}, "guest_off_its_site_Å": 0.02, "largest_move_of_a_host_atom_Å": 0.08, "the_cell's_moment_μB": 1, "moment_on_the_guest_μB": 0.08, "highest_filled_orbital": {"eV": -0.29, "percent_on_the_guest": 5}, "lowest_empty_orbital": {"eV": 0.24, "percent_on_the_guest": 7}}, "-1": {"no_atom_moved_in_this_functional": true, "nearest_atoms_Å": {"Al": [2.44, 2.44, 2.44, 2.44]}, "guest_off_its_site_Å": 0.0, "largest_move_of_a_host_atom_Å": 0.06, "the_cell's_moment_μB": 0, "highest_filled_orbital": {"eV": -0.22, "percent_on_the_guest": 7}, "lowest_empty_orbital": {"eV": 1.95, "percent_on_the_guest": 2}}}}}, "structure": {"host": {"relaxed_in": "r²SCAN+rVV10", "relaxed_by": "our DFT code", "cell": {"a": 4.179, "c": 5.918}, "sites": [["Al", "2g", 0, 0.5, 0.2691], ["Sb", "1a", 0, 0, 0], ["As", "1c", 0.5, 0.5, 0.5]], "starting_structure": "an ordered model of a disordered alloy, made by putting other elements into a structure from the Materials Project or the Crystallography Open Database and relaxing it with the learned potential PET-OMat"}, "defect_in_r²SCAN+rVV10": {"supercell_vectors_Å": [[-4.179, -8.358, -5.918], [4.179, -8.358, 5.918], [-8.358, 4.179, 5.918]], "the_16_nearest_atoms_from_the_guest_by_charge_Å": {"0": [["Al", -2.05, -0.01, -1.3], ["Al", 2.05, -0.01, -1.31], ["Al", -0.01, 2.04, 1.35], ["Al", -0.01, -2.05, 1.35], ["As", 0.0, 4.16, 0.02], ["As", 0.0, -4.17, 0.02], ["As", 4.18, 0.0, 0.0], ["Sb", 2.1, 2.07, -2.96], ["Sb", 2.1, -2.08, -2.96], ["Sb", 2.08, 2.1, 2.97], ["Sb", 2.07, -2.11, 2.96], ["Sb", -2.11, 2.07, -2.97], ["Sb", -2.09, 2.1, 2.97], ["As", -4.19, -0.01, -0.01], ["Sb", -2.11, -2.08, -2.97], ["Sb", -2.09, -2.1, 2.97]], "-1": [["Al", 0.0, -2.04, 1.32], ["Al", 0.0, 2.04, 1.32], ["Al", 2.04, 0.0, -1.33], ["Al", -2.04, 0.0, -1.33], ["As", 0.0, -4.17, 0.01], ["As", 0.0, 4.18, 0.01], ["As", 4.18, 0.01, -0.01], ["Sb", -2.07, -2.09, 2.96], ["As", -4.18, 0.0, -0.02], ["Sb", -2.1, 2.07, -2.96], ["Sb", -2.1, -2.08, -2.96], ["Sb", -2.07, 2.11, 2.96], ["Sb", 2.08, -2.1, 2.97], ["Sb", 2.1, -2.08, -2.97], ["Sb", 2.08, 2.11, 2.96], ["Sb", 2.1, 2.08, -2.97]]}}}, "notes": {"on all the methods": ["Charges from +1 to −1 were calculated, in a supercell of 48 atoms whose images lie 11.1 Å apart. There, at one mean-value k-point, away from Γ, VASP relaxed 21 defect structures with PBEsol, and then, with r²SCAN+rVV10, the best at each charge that the defect held. A relaxation stops, often at its first step in the second functional, once it is predicted to gain under 4 meV more in the first or 8 meV in the second (16 after its first step), and that gain is counted. One that runs out of steps may have up to 50 meV left. The size correction (after Kumagai and Oba) uses a static permittivity of 11.1 to 11.2 by axis. Of the structures in PBEsol, 12 began from random distortions, at charges of +1, 0 and −1. Where PBEsol left other forms near the best there, the lowest few were relaxed in r²SCAN+rVV10 too. That stage found no clearly lower state that is counted.", "Only the nearest neighbours are listed, so longer bonds may be left out.", "Every value leaves out spin–orbit coupling, which in r²SCAN+rVV10 narrows the host's gap by 0.17 eV (17%).", "The host was relaxed with its symmetry kept. On a coarser k-mesh that both codes took, VASP's gap with the supercell's PAW files differs from our DFT code's in HSE06 by +0.025 eV (+1.9%), and in DD-RSH-CAM by +0.101 eV (+7.2%). The conduction-band bottom is set by our DFT code's gap, so depths below it from VASP's cells would change by as much against VASP's own.", "DD-RSH-CAM's share of exact exchange comes from the electronic permittivity in r²SCAN, and wasn't made self-consistent. Fitted to the screening in the random-phase approximation on r²SCAN's bands, its inverse range is 1.17 Å⁻¹.", "The search can still miss a lower structure. In 91 settled defects of a random sample, twelve further random starting structures at each charge that they held lowered the least energy at some Fermi level by over 0.1 eV in 11, in r²SCAN's first supercell. The median of those falls was 0.4 eV (17% of the gap), and the largest 1.9 eV. Counting unstable charges too, 27 of 424 states fell by over 0.1 eV. This record's values include no such further random structures.", "To scale any error here, 0.1 eV is 7.5% of this crystal's gap in HSE06. The tests and other runs of ours that the methods' notes cite mostly used earlier builds of the programs."], "on r²SCAN+rVV10": ["Aligned by the mean electrostatic potential, HSE06's valence-band top lies 0.25 eV below r²SCAN+rVV10's, and its conduction-band bottom 0.06 eV above r²SCAN+rVV10's, whose gap is 1.02 eV with the supercell's settings. Unless it is said below, a deep level stays put while those edges move, so its depth changes by that edge's shift.", "With r²SCAN+rVV10, VASP also relaxed the states that are stable or nearly so in a larger supercell, of 96 atoms whose images lie 14.5 Å apart, and corrected them likewise. That changed their energies by −0.16 eV at 0 and −0.02 eV at −1. In that cell they and the perfect crystal were last relaxed with four k-points in place of one, which by itself changed their energies by up to 0.01 eV, except that a state with a trapped or a widely spread carrier kept one, and takes that change from a state without it. The results include those changes, while the structures are the first cell's. Any other charge takes the change of the nearest one that was repeated. Counting from the valence-band top, the first cell alone gave (0/−1) shallow, about 0.048 eV from the valence-band top by a hydrogen-like model.", "At a charge of 0 the hole has a wide orbital made of the band's own states, so that hole's energy is counted from the valence-band top, and moves with it from r²SCAN to HSE06.", "At a charge of −1, it has 4 Al at 2.43 Å, where As had 4 Al at 2.50 Å. At a charge of 0, with one unpaired electron and 55% of the atoms' spin on six Sb and one Si, it has 4 Al at 2.44 Å, where As had 4 Al at 2.50 Å.", "These energies put the crystal 37 meV per atom above its competing phases of other formulas, so it is taken as level with them, which narrows the chemical potentials' range or fixes them.", "With the Fermi level at the valence-band top, the formation energy is 1.46 eV at a charge of +1. By these runs that charge is never stable, and in a larger cell the defect may not keep it.", "With the Fermi level less than 0.08 eV below the conduction-band bottom its energy is below zero, so it would form until it had pushed the Fermi level back.", "The level (0/−1) is probably shallow, since nearly all of its depth is the correction for the cell's size.", "The chemical potentials rest on energies at 0 K in r²SCAN+rVV10, by our DFT code, of the elements, the host and any competing phases, each relaxed within its symmetry and searched for lower magnetic states in small cells. Those phases were picked from lists of known and predicted crystals by earlier calculations and learned potentials' estimates, so one may have been missed. Unmeasured cells that seem to be only the host with a little of the guest weren't counted."], "on HSE06": ["Our DFT code then relaxed the perfect cell and three of the defect's structures in HSE06, on the same lattice but without dispersion forces. The perfect cell's atoms moved by up to 0.01 Å, which gained 0.01 eV, and the defect's structures were given the same moves beforehand. The valence-band top and the gap of 1.34 eV are HSE06's by our DFT code for the crystal's own cell, whose atoms were relaxed likewise, but on a k-mesh and with its symmetry kept. That widened the gap by 0.01 eV.", "A carrier that is widely spread in r²SCAN isn't shown to be localised in the hybrid. In so small a cell such a hole's exchange with itself and the size correction tend to make its level too deep, and it may really be shallow.", "At each structure's end our DFT code searched for a lower electronic state, with the net spin free. The atoms were held in that search, so it can miss a state that is lower only once they have moved. For the states that count it found none more than 0.03 eV lower.", "With r²SCAN+rVV10, VASP also relaxed the states that are stable or nearly so in a larger supercell, of 96 atoms whose images lie 14.5 Å apart, and corrected them likewise. That changed their energies by −0.16 eV at 0 and −0.02 eV at −1. In that cell they and the perfect crystal were last relaxed with four k-points in place of one, which by itself changed their energies by up to 0.01 eV, except that a state with a trapped or a widely spread carrier kept one, and takes that change from a state without it. HSE06 wasn't run in that cell, and its energies at those charges are given the same changes. Any other charge takes the change of the nearest one that was repeated.", "As the Fermi level rises through the gap, the defect's charge goes from 0 to −1. (0/−1) lies 0.19 eV above the valence-band top and 1.15 eV below the conduction-band bottom. No positive state was found to be stable in the gap (though the crossing (+1/0) lies only 0.27 eV inside the valence band).", "Counting from the valence-band top, the study from r²SCAN+rVV10's energies, in HSE06's gap of 1.33 eV on r²SCAN's structure, has (0/−1) at 0.11 eV.", "At a charge of −1, it has 4 Al at 2.44 Å, where As had 4 Al at 2.50 Å. At a charge of 0, with one unpaired electron and 51% of the atoms' spin on four Sb and one Si, it has 4 Al at 2.43 to 2.47 Å, where As had 4 Al at 2.50 Å.", "The defect's own relaxation in HSE06 gained 0.01 eV at +1, 0.01 eV at 0 and 0.00 eV at −1.", "The following capture's numbers are only for information, and aren't settled, since a carrier has a wide orbital, which so small a cell confines. At a charge of 0 the defect can capture an electron from the conduction-band bottom, which frees 1.15 eV. The atoms then move, by 1.0 amu^½ Å in mass-weighted distance, and give 0.13 eV to phonons, so the emission peaks at 1.03 eV. Of that relaxation, 0.04 eV is the correction for the cell's size, mostly for the ions' polarisation beyond it. The motion and its forces are only those within the cell. By the forces that set off that motion, the phonons' mean energy is 39 meV, and so the Huang–Rhys factor is 3.3. That makes the band 0.17 eV wide at half its height in the cold, and 0.21 eV at 300 K. The two states' parabolas cross 2.1 eV up, which is the classical barrier to capture without light. Any error in HSE06's gap passes into these energies."], "on DD-RSH-CAM": ["Our DFT code then relaxed the perfect cell and three of the defect's structures in DD-RSH-CAM, on the same lattice but without dispersion forces. The perfect cell's atoms moved by up to 0.01 Å, which gained 0.00 eV, and the defect's structures were given the same moves beforehand. The valence-band top and the gap of 1.42 eV are DD-RSH-CAM's by our DFT code for the crystal's own cell, whose atoms were relaxed likewise, but on a k-mesh and with its symmetry kept. That widened the gap by 0.01 eV. DD-RSH-CAM's share of exact exchange falls from 100% at short range to 11% at long range, which is the inverse of the crystal's electronic permittivity, and is half way between at 0.4 Å.", "A carrier that is widely spread in r²SCAN isn't shown to be localised in the hybrid. In so small a cell such a hole's exchange with itself and the size correction tend to make its level too deep, and it may really be shallow.", "At each structure's end our DFT code searched for a lower electronic state, with the net spin free. The atoms were held in that search, so it can miss a state that is lower only once they have moved. For the states that count it found none more than 0.03 eV lower.", "With r²SCAN+rVV10, VASP also relaxed the states that are stable or nearly so in a larger supercell, of 96 atoms whose images lie 14.5 Å apart, and corrected them likewise. That changed their energies by −0.16 eV at 0 and −0.02 eV at −1. In that cell they and the perfect crystal were last relaxed with four k-points in place of one, which by itself changed their energies by up to 0.01 eV, except that a state with a trapped or a widely spread carrier kept one, and takes that change from a state without it. DD-RSH-CAM wasn't run in that cell, and its energies at those charges are given the same changes. Any other charge takes the change of the nearest one that was repeated.", "As the Fermi level rises through the gap, the defect's charge goes from 0 to −1. (0/−1) lies 0.26 eV above the valence-band top and 1.16 eV below the conduction-band bottom. No positive state was found to be stable in the gap (though the crossing (+1/0) lies only 0.18 eV inside the valence band).", "Counting from the valence-band top, the study from r²SCAN+rVV10's energies, in HSE06's gap of 1.3 eV, has (0/−1) at 0.11 eV. That puts (0/−1) 1.22 eV below HSE06's conduction-band bottom.", "At a charge of −1, it has 4 Al at 2.44 Å, where As had 4 Al at 2.50 Å. At a charge of 0, with one unpaired electron and 49% of the atoms' spin on four Sb and one Si, it has 4 Al at 2.43 to 2.47 Å, where As had 4 Al at 2.50 Å.", "The defect's own relaxation in DD-RSH-CAM gained 0.01 eV at +1, 0.01 eV at 0 and 0.00 eV at −1.", "The following capture's numbers are only for information, and aren't settled, since a carrier has a wide orbital, which so small a cell confines. At a charge of 0 the defect can capture an electron from the conduction-band bottom, which frees 1.16 eV. The atoms then move, by 0.9 amu^½ Å in mass-weighted distance, and give 0.11 eV to phonons, so the emission peaks at 1.04 eV. Of that relaxation, 0.04 eV is the correction for the cell's size, mostly for the ions' polarisation beyond it. The motion and its forces are only those within the cell. They relax too little within the cell for the phonons' energy to be told from noise, but by a classical estimate the band is 0.18 eV wide at half its height at 300 K. As it came, that energy is 39 meV, for a Huang–Rhys factor of 2.9, which is only for information. The two states' parabolas cross 2.4 eV up, which is the classical barrier to capture without light. Any error in DD-RSH-CAM's gap passes into these energies."]}, "run_times": ["HSE06 single point, with a search for lower states, in our DFT code, 2 runs (48 atoms): 80 to 98 s each on 8 vCPUs (AMD EPYC, Intel Xeon).", "HSE06 relaxation, with a search for lower states, in our DFT code, 4 runs (48 atoms): 55 to 1,138 s each on 8 vCPUs (AMD EPYC, Intel Xeon).", "HSE06 band edges of the host in our DFT code (4 atoms): 5 s on 16 vCPUs (AMD EPYC).", "HSE06 relaxation of the host's own cell in our DFT code (4 atoms): 9 s on 8 vCPUs (AMD EPYC).", "HSE06 band edges of the host in our DFT code (4 atoms): 7 s on 8 vCPUs (AMD EPYC).", "DD-RSH-CAM single point, with a search for lower states, in our DFT code, 2 runs (48 atoms): 107 to 116 s each on 8 vCPUs (AMD EPYC, Intel Xeon).", "DD-RSH-CAM relaxation, with a search for lower states, in our DFT code, 4 runs (48 atoms): 111 to 954 s each on 8 vCPUs (AMD EPYC, Intel Xeon).", "DD-RSH-CAM band edges of the host in our DFT code (4 atoms): 6 s on 16 vCPUs (AMD EPYC).", "DD-RSH-CAM relaxation of the host's own cell in our DFT code (4 atoms): 16 s on 8 vCPUs (Intel Xeon).", "DD-RSH-CAM band edges of the host in our DFT code (4 atoms): 11 s on 8 vCPUs (AMD EPYC).", "HSE06 single point of a reference in our DFT code, 2 runs (2 atoms): 7 to 28 s each on 8 vCPUs (AMD EPYC).", "r²SCAN+rVV10 single point, with a search for lower states, in our DFT code, 3 runs (48 atoms): 27 to 103 s each on 8 vCPUs (AMD EPYC).", "r²SCAN+rVV10 single point of a reference in our DFT code, 2 runs (2 atoms): 3 to 8 s each on 8 vCPUs (AMD EPYC, Intel Xeon)."]}